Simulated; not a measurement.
{"formula": "HfV2O6", "space_group": "Cm", "property": "dielectric response", "method": {"name": "r²SCAN+U (U = 1 eV on V) finite displacements for the vibrations and the Born charges, by forces and Berry phases, and HSE06 perturbation theory for the electronic permittivity, at 0 K, in its magnetic order and averaged over that order's domains", "program": "dft", "known_error": "In our tests of this method on magnetic insulators in which HSE06 gave a value, most of them with a U, the electronic permittivity was typically 5% from the measured one (12 crystals, whose mean errors reached 10%), and the static one typically 7% (15, many measured at room temperature, whose mean errors reached 21%)."}, "notes": ["Perturbation theory here doesn't take r²SCAN with spin, so the electronic permittivity is HSE06's, on the same structure.", "The indices and the reflectance, at normal incidence, hold well below the gap and above the vibrations, and the polarisability is by Clausius and Mossotti's relation. A single permittivity is a mean over directions, and the single index and the reflectance follow from the mean electronic permittivity. The principal indices are listed lowest first, and the birefringence is their spread.", "Tensors have x along a and y in the plane of a and b, and a Born tensor is that of the atom at its site's listed position, with a row for each direction of the field. An element's sites are numbered in the structure's order.", "The listed frequencies are harmonic, at Γ and transverse, with each degenerate set given once. Stability away from Γ wasn't calculated.", "The static permittivity is for a cell that keeps its shape, so it leaves out any part from a piezoelectric strain.", "The values leave out spin–orbit coupling.", "The remaining notes are on the crystal's structure and ground state.", "r²SCAN+U can choose the wrong magnetic order, or give one to a crystal that really has none.", "A U can give moments to a compound with one d electron that really has none, as it does the metal SrVO₃, and VO₂, whose ions really pair."], "caution": "Some of these results are doubtful; see the notes after them.", "structure": {"cell": {"a": 9.669, "b": 3.629, "c": 6.523, "beta": 118.2}, "sites": [["Hf", "2a", 0, 0, 0], ["V", "2a", 0.163, 0, 0.608], ["V", "2a", 0.7994, 0, 0.3558], ["O", "2a", 0.0107, 0, 0.6846], ["O", "2a", 0.2335, 0, 0.3482], ["O", "2a", 0.3464, 0, 0.8814], ["O", "2a", 0.6282, 0, 0.0634], ["O", "2a", 0.7077, 0, 0.5732], ["O", "2a", 0.9496, 0, 0.2752]], "relaxed_in": "r²SCAN+U (U = 1 eV on V)", "starting_structure": "a calculated one from the Alexandria database"}, "values": {"static_permittivity": 26.0, "electronic_permittivity": 5.09, "ionic_permittivity": 20.9, "refractive_index": 2.26, "principal_refractive_indices": [2.191, 2.234, 2.342], "birefringence": 0.151, "reflectance_below_the_gap": 0.149, "electronic_polarisability_Å3_per_formula_unit": 13.9, "static_permittivity_tensor": [[24.9, 0, 5.9], [0, 20.8, 0], [5.9, 0, 32.3]], "electronic_permittivity_tensor": [[5.47, 0, 0.09], [0, 4.99, 0], [0.09, 0, 4.81]], "born_charges_e": [{"site": "Hf", "mean": 5.97, "tensor": [[5.77, 0, -1.54], [0, 5.88, 0], [0.41, 0, 6.26]]}, {"site": "V1", "mean": 4.78, "tensor": [[5.57, 0, 0.55], [0, 4.88, 0], [-0.02, 0, 3.9]]}, {"site": "V2", "mean": 4.91, "tensor": [[5.97, 0, 0.23], [0, 4.57, 0], [-0.47, 0, 4.2]]}, {"site": "O1", "mean": -2.64, "tensor": [[-4.28, 0, 1.04], [0, -0.91, 0], [0.7, 0, -2.71]]}, {"site": "O2", "mean": -2.49, "tensor": [[-1.8, 0, 0.12], [0, -3.96, 0], [0.32, 0, -1.69]]}, {"site": "O3", "mean": -2.59, "tensor": [[-2.35, 0, -1.18], [0, -2.48, 0], [-1.44, 0, -2.92]]}, {"site": "O4", "mean": -2.6, "tensor": [[-2.15, 0, -1.03], [0, -2.93, 0], [-1.21, 0, -2.73]]}, {"site": "O5", "mean": -2.62, "tensor": [[-2.02, 0, 0.59], [0, -4.17, 0], [0.68, 0, -1.66]]}, {"site": "O6", "mean": -2.73, "tensor": [[-4.69, 0, 1.21], [0, -0.86, 0], [1.04, 0, -2.63]]}], "infrared_active_frequencies_cm-1": [96, 112, 198, 208, 216, 250, 258, 276, 280, 333, 347, 376, 382, 425, 465, 505, 506, 511, 595, 599, 705, 717, 722, 829], "permittivity_that_each_adds": [7.11, 2.38, 0.63, 1.91, 0.0, 0.0, 0.66, 0.1, 0.79, 0.63, 0.34, 1.28, 0.2, 0.52, 0.9, 0.08, 0.84, 0.22, 1.04, 0.67, 0.34, 0.0, 0.25, 0.01], "other_optical_frequencies_cm-1": [], "highest_polar_longitudinal_frequency_cm-1": 929}, "ground_state": {"method": "r²SCAN+U", "program": "dft", "energy_above_hull_meV_per_atom": 70, "magnetic_order": "antiferromagnetic"}, "notes_on_the_results": {"notes": ["Of the 20.9 that the ions add to the mean permittivity, 7.11 comes from the vibration at 96 cm⁻¹ (kinetic energy 45% O, 39% Hf and 16% V), 2.38 from that at 112 cm⁻¹ (50% Hf, 29% V and 20% O) and 1.91 from that at 208 cm⁻¹ (40% O, 36% Hf and 25% V). The polar vibrations' mean frequency, weighted by what each adds and taken over inverse squares, is 139 cm⁻¹.", "The lowest optical vibration's kinetic energy is 45% O, 39% Hf and 16% V, and the highest one's 94% O.", "Where the gap without exact exchange is narrow or closed, as it is here, HSE06's electronic permittivity can be far off.", "For comparison, the crystal was relaxed again and calculated wholly in PBEsol, with a U of 2.4 eV on V. Its volume there is 0.7% smaller. Its gap on the k-mesh is then 1.21 eV. That gives a mean electronic permittivity of 6.27 and a static one of 28.6, with the lowest vibration at 86 cm⁻¹. That relaxation, and any run in PBEsol with phonons or Berry phases, count in this record's times, but not in its values.", "The remaining notes are on the crystal's structure and ground state.", "Another structure of this formula, one from Alexandria in space group C2/m, lies 13 meV per atom below the crystal."]}, "run_times": {"this_property": ["r²SCAN+U finite-difference Γ-point phonons with their ground state (18 atoms, 120 k-points, spin-polarised): 31 min on 16 vCPUs (AMD EPYC).", "r²SCAN+U single point with Berry-phase polarisation, 55 runs (18 atoms, 210 k-points, spin-polarised): 33 to 97 s each on 16 vCPUs, summing to 47 min.", "HSE06 single point (18 atoms, 45 k-points, spin-polarised): 9.3 min on 16 vCPUs (AMD EPYC).", "HSE06 DFPT permittivity and Born charges with their ground state (18 atoms, 45 k-points, further k-points of its own for the field's response, spin-polarised): 8.2 min on 32 vCPUs (AMD EPYC).", "PBEsol+U single point, 4 runs (18 atoms, spin-polarised): from 13 s (36 k-points, light settings) to 32 s (48 k-points) on 4 vCPUs (AMD EPYC), summing to 84 s.", "PBEsol+U single point (18 atoms, 200 k-points, spin-polarised): 35 s on 16 vCPUs (AMD EPYC).", "PBEsol+U search for the lowest filling of the orbitals, 2 runs (18 atoms, 12 k-points, spin-polarised, light settings): 9 to 21 s each on 4 vCPUs (AMD EPYC).", "PBEsol+U relaxation (18 atoms, 48 k-points, spin-polarised, 8 steps): 27 s on 16 vCPUs (AMD EPYC).", "PBEsol+U single point with band energies, 3 runs (18 atoms, 200 k-points, spin-polarised): from 39 s (bands at 45 k-points) to 53 s (bands at 190 k-points) on 16 vCPUs (AMD EPYC), summing to 2.2 min.", "PBEsol+U DFPT Γ-point phonons, permittivity and Born charges with their ground state (18 atoms, 120 k-points, further k-points of its own for the field's response, spin-polarised): 9.1 min on 16 vCPUs (AMD EPYC).", "Together these used 31 vCPU-hours."]}}